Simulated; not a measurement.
{"material": "amorphous Ti₀.₇Nd₀.₃O₁.₈₅ on GaN", "family": "amorphous insulators on GaN and silicon carbide", "design": {"channel": "GaN", "host": "Ti", "guest": "Nd", "share": 0.3, "nitrogen": 0}, "what": "one periodic stack of amorphous Ti₀.₇Nd₀.₃O₁.₈₅ and GaN(0001), with two interfaces", "formula": "Ga120Nd12Ti28H18N120O83", "method": "Quenched from the melt with the learned potential PET-MAD, and partly relaxed in r²SCAN (our DFT code) with the channel's inner planes held. The barriers use this stack's line-up, HSE06 edges for the channel, and dielectric-dependent PBE0 edges for the vibrating glass. The channel is two mirrored halves, whose backs are capped with hydrogen and face each other across a gap.", "check_against_measurements": {"summary": "Barriers for holes were compared with 18 photoemission values from three groups, mostly of simple oxides on GaN. A change of insulator within one group's values was 0.63 eV off, against 1.03 eV for predicting no change, but among the metal oxides alone it was hardly better than predicting no change. Barriers for electrons failed the same check (1.6 eV off, no better than no change), and oxynitrides, the interface's own dipole and the other properties are unchecked.", "properties": {"barrier for holes": {"bar": "missed, with an error in a change of 0.63 eV, where 0.5 was allowed and predicting no change gives 1.03", "least_change_taken_as_resolved": "0.65 eV"}}, "failed": {"barrier for electrons": "an error in a change of 1.63 eV, against a bar of 0.50 and 1.60 for predicting no change"}}, "known_limit": "Against 12 measured cases on GaN and SiC, ten of this method's conduction edges were within about 0.8 eV, as often high as low. MgO's was about 3 eV too low, and that of an oxide of Al and Ti 1.5 eV too high. So a change in the barrier for electrons between insulators was no better than predicting none. Where our DFT code holds a lanthanide's 4f shell in the core, it uses pslibrary's PAW files with an added f projector. That projector was set by agreement with VASP, so a repeat in VASP isn't wholly independent.", "caveats": ["The learned potential treated Nd as La. DFT has Nd with its 4f shell in the core, so the edges leave out any 4f levels.", "By our own rule, a cell is partly crystallised if its cations' strongest Bragg peak is over half a perfect crystal's. Glassy ones have 0.15 to 0.4 of it, and some lie between.", "The hybrid's gaps of these glasses can miss those of real films by about 2 eV either way. Silica's is 9.9 eV against a measured 8.9 (Afanas'ev and Stesmans, 2000), and MgO's barriers on GaN are 2.3 eV for holes and 0.1 for electrons, against a measured 1.2 and 2.8 (Supardan and colleagues, 2019)."], "against_photoemission": "This very pair wasn't compared. In the check's TiO₂ on GaN, the insulator's conduction edge over the channel's valence edge is 0.53 eV above one group's measured value, and the barrier for holes is 0.34 eV above one group's measured value. This design may miss by another amount.", "quench_ps": 13.8, "partly_crystallised": false, "strongest_bragg_peak_of_the_cations": 0.185, "barriers_ev": {"electrons": 0.69, "holes": 1.116}, "r2scan_gap_at_one_k_point_ev": 2.299, "largest_force_left_ev_angstrom": 0.437, "structure_from_learned_potential": {"lattice_angstrom": [[9.567, 5.524, 0.0], [-9.567, 5.524, 0.0], [0.0, 0.0, 46.668]], "sites_fractional": [["Ga", 0.0021, 0.5018, 0.5936], ["Ga", 0.1677, 0.8349, 0.6002], ["Ga", 0.9908, 0.9967, 0.6001], ["Ga", 0.1676, 0.3352, 0.6031], ["Ga", 0.3362, 0.6683, 0.6017], ["Ga", 0.323, 0.1629, 0.6024], ["Ga", 0.4982, 0.4958, 0.6035], ["Ga", 0.6632, 0.8395, 0.6022], ["Ga", 0.5001, 0.0119, 0.6004], ["Ga", 0.6665, 0.3345, 0.5994], ["Ga", 0.8427, 0.6707, 0.6019], ["Ga", 0.8333, 0.1686, 0.601], ["N", 0.1691, 0.6676, 0.5866], ["N", 0.3292, 0.0019, 0.587], ["N", 0.1601, 0.167, 0.5876], ["N", 0.335, 0.5004, 0.5883], ["N", 0.4965, 0.8392, 0.5876], ["N", 0.4962, 0.3292, 0.5881], ["N", 0.6699, 0.6687, 0.59], ["N", 0.8267, 0.0022, 0.5866], ["N", 0.6703, 0.1714, 0.5863], ["N", 0.8347, 0.5024, 0.5865], ["N", 0.0021, 0.8349, 0.5867], ["N", 0.0021, 0.3347, 0.5871], ["Ga", 0.1692, 0.6686, 0.5446], ["Ga", 0.3331, 0.0009, 0.5455], ["Ga", 0.1661, 0.1668, 0.546], ["Ga", 0.3337, 0.4997, 0.5463], ["Ga", 0.5, 0.8344, 0.5459], ["Ga", 0.4984, 0.3326, 0.5461], ["Ga", 0.6667, 0.667, 0.547], ["Ga", 0.8319, 0.9998, 0.5453], ["Ga", 0.6673, 0.1667, 0.5451], ["Ga", 0.8321, 0.5006, 0.5444], ["Ga", 0.0002, 0.8336, 0.5453], ["Ga", 0.0006, 0.3314, 0.5449], ["N", 0.0, 0.5, 0.5318], ["N", 0.1667, 0.8333, 0.5318], ["N", 0.0, 0.0, 0.5318], ["N", 0.1667, 0.3333, 0.5318], ["N", 0.3333, 0.6667, 0.5318], ["N", 0.3333, 0.1667, 0.5318], ["N", 0.5, 0.5, 0.5318], ["N", 0.6667, 0.8333, 0.5318], ["N", 0.5, 0.0, 0.5318], ["N", 0.6667, 0.3333, 0.5318], ["N", 0.8333, 0.6667, 0.5318], ["N", 0.8333, 0.1667, 0.5318], ["Ga", 0.0, 0.5, 0.4899], ["Ga", 0.1667, 0.8333, 0.4899], ["Ga", 0.0, 0.0, 0.4899], ["Ga", 0.1667, 0.3333, 0.4899], ["Ga", 0.3333, 0.6667, 0.4899], ["Ga", 0.3333, 0.1667, 0.4899], ["Ga", 0.5, 0.5, 0.4899], ["Ga", 0.6667, 0.8333, 0.4899], ["Ga", 0.5, 0.0, 0.4899], ["Ga", 0.6667, 0.3333, 0.4899], ["Ga", 0.8333, 0.6667, 0.4899], ["Ga", 0.8333, 0.1667, 0.4899], ["N", 0.1667, 0.6667, 0.4762], ["N", 0.3333, 1.0, 0.4762], ["N", 0.1667, 0.1667, 0.4762], ["N", 0.3333, 0.5, 0.4762], ["N", 0.5, 0.8333, 0.4762], ["N", 0.5, 0.3333, 0.4762], ["N", 0.6667, 0.6667, 0.4762], ["N", 0.8333, 1.0, 0.4762], ["N", 0.6667, 0.1667, 0.4762], ["N", 0.8333, 0.5, 0.4762], ["N", 0.0, 0.8333, 0.4762], ["N", 1.0, 0.3333, 0.4762], ["Ga", 0.1667, 0.6667, 0.4343], ["Ga", 0.3333, 1.0, 0.4343], ["Ga", 0.1667, 0.1667, 0.4343], ["Ga", 0.3333, 0.5, 0.4343], ["Ga", 0.5, 0.8333, 0.4343], ["Ga", 0.5, 0.3333, 0.4343], ["Ga", 0.6667, 0.6667, 0.4343], ["Ga", 0.8333, 1.0, 0.4343], ["Ga", 0.6667, 0.1667, 0.4343], ["Ga", 0.8333, 0.5, 0.4343], ["Ga", 0.0, 0.8333, 0.4343], ["Ga", 1.0, 0.3333, 0.4343], ["N", 0.0, 0.5, 0.4205], ["N", 0.1667, 0.8333, 0.4205], ["N", 0.0, 0.0, 0.4205], ["N", 0.1667, 0.3333, 0.4205], ["N", 0.3333, 0.6667, 0.4205], ["N", 0.3333, 0.1667, 0.4205], ["N", 0.5, 0.5, 0.4205], ["N", 0.6667, 0.8333, 0.4205], ["N", 0.5, 0.0, 0.4205], ["N", 0.6667, 0.3333, 0.4205], ["N", 0.8333, 0.6667, 0.4205], ["N", 0.8333, 0.1667, 0.4205], ["Ga", 0.0, 0.5, 0.3786], ["Ga", 0.1667, 0.8333, 0.3786], ["Ga", 0.0, 0.0, 0.3786], ["Ga", 0.1667, 0.3333, 0.3786], ["Ga", 0.3333, 0.6667, 0.3786], ["Ga", 0.3333, 0.1667, 0.3786], ["Ga", 0.5, 0.5, 0.3786], ["Ga", 0.6667, 0.8333, 0.3786], ["Ga", 0.5, 0.0, 0.3786], ["Ga", 0.6667, 0.3333, 0.3786], ["Ga", 0.8333, 0.6667, 0.3786], ["Ga", 0.8333, 0.1667, 0.3786], ["N", 0.1667, 0.6667, 0.3649], ["N", 0.3333, 1.0, 0.3649], ["N", 0.1667, 0.1667, 0.3649], ["N", 0.3333, 0.5, 0.3649], ["N", 0.5, 0.8333, 0.3649], ["N", 0.5, 0.3333, 0.3649], ["N", 0.6667, 0.6667, 0.3649], ["N", 0.8333, 1.0, 0.3649], ["N", 0.6667, 0.1667, 0.3649], ["N", 0.8333, 0.5, 0.3649], ["N", 0.0, 0.8333, 0.3649], ["N", 1.0, 0.3333, 0.3649], ["H", 0.3333, 1.0, 0.343], ["H", 0.1667, 0.1667, 0.343], ["H", 0.3333, 0.5, 0.343], ["H", 0.5, 0.8333, 0.343], ["H", 0.6667, 0.6667, 0.343], ["H", 0.6667, 0.1667, 0.343], ["H", 0.8333, 0.5, 0.343], ["H", 0.0, 0.8333, 0.343], ["H", 1.0, 0.3333, 0.343], ["Ga", 0.9923, 0.4927, 0.9985], ["Ga", 0.1705, 0.8317, 0.0003], ["Ga", 0.9968, 0.9964, 0.0014], ["Ga", 0.1608, 0.3256, 0.9988], ["Ga", 0.3279, 0.6621, 0.0067], ["Ga", 0.3306, 0.1593, 0.0006], ["Ga", 0.4961, 0.4928, 0.9971], ["Ga", 0.6619, 0.8288, 0.9999], ["Ga", 0.4997, 0.0007, 0.0027], ["Ga", 0.6644, 0.3293, 0.0014], ["Ga", 0.8275, 0.6645, 0.0002], ["Ga", 0.8295, 0.1625, 0.0005], ["N", 0.159, 0.6586, 0.0138], ["N", 0.3328, 0.9968, 0.0158], ["N", 0.1649, 0.1629, 0.0138], ["N", 0.3278, 0.4937, 0.0127], ["N", 0.4958, 0.8292, 0.0141], ["N", 0.4964, 0.3285, 0.0136], ["N", 0.6575, 0.6609, 0.0137], ["N", 0.8283, 0.9951, 0.0144], ["N", 0.6669, 0.1643, 0.0155], ["N", 0.8312, 0.5006, 0.0137], ["N", 0.0011, 0.8301, 0.0131], ["N", 0.9976, 0.3294, 0.0134], ["Ga", 0.1639, 0.6654, 0.0561], ["Ga", 0.3333, 0.0001, 0.0565], ["Ga", 0.1667, 0.1663, 0.0556], ["Ga", 0.333, 0.4971, 0.0556], ["Ga", 0.5012, 0.8341, 0.0565], ["Ga", 0.4997, 0.3329, 0.0552], ["Ga", 0.665, 0.6654, 0.0552], ["Ga", 0.8327, 0.9998, 0.0558], ["Ga", 0.6676, 0.1671, 0.0564], ["Ga", 0.8334, 0.5004, 0.0554], ["Ga", 0.0002, 0.8328, 0.0553], ["Ga", 1.0, 0.333, 0.0552], ["N", 0.0, 0.5, 0.0694], ["N", 0.1667, 0.8333, 0.0694], ["N", 0.0, 0.0, 0.0694], ["N", 0.1667, 0.3333, 0.0694], ["N", 0.3333, 0.6667, 0.0694], ["N", 0.3333, 0.1667, 0.0694], ["N", 0.5, 0.5, 0.0694], ["N", 0.6667, 0.8333, 0.0694], ["N", 0.5, 0.0, 0.0694], ["N", 0.6667, 0.3333, 0.0694], ["N", 0.8333, 0.6667, 0.0694], ["N", 0.8333, 0.1667, 0.0694], ["Ga", 0.0, 0.5, 0.1113], ["Ga", 0.1667, 0.8333, 0.1113], ["Ga", 0.0, 0.0, 0.1113], ["Ga", 0.1667, 0.3333, 0.1113], ["Ga", 0.3333, 0.6667, 0.1113], ["Ga", 0.3333, 0.1667, 0.1113], ["Ga", 0.5, 0.5, 0.1113], ["Ga", 0.6667, 0.8333, 0.1113], ["Ga", 0.5, 0.0, 0.1113], ["Ga", 0.6667, 0.3333, 0.1113], ["Ga", 0.8333, 0.6667, 0.1113], ["Ga", 0.8333, 0.1667, 0.1113], ["N", 0.1667, 0.6667, 0.125], ["N", 0.3333, 1.0, 0.125], ["N", 0.1667, 0.1667, 0.125], ["N", 0.3333, 0.5, 0.125], ["N", 0.5, 0.8333, 0.125], ["N", 0.5, 0.3333, 0.125], ["N", 0.6667, 0.6667, 0.125], ["N", 0.8333, 1.0, 0.125], ["N", 0.6667, 0.1667, 0.125], ["N", 0.8333, 0.5, 0.125], ["N", 0.0, 0.8333, 0.125], ["N", 1.0, 0.3333, 0.125], ["Ga", 0.1667, 0.6667, 0.167], ["Ga", 0.3333, 1.0, 0.167], ["Ga", 0.1667, 0.1667, 0.167], ["Ga", 0.3333, 0.5, 0.167], ["Ga", 0.5, 0.8333, 0.167], ["Ga", 0.5, 0.3333, 0.167], ["Ga", 0.6667, 0.6667, 0.167], ["Ga", 0.8333, 1.0, 0.167], ["Ga", 0.6667, 0.1667, 0.167], ["Ga", 0.8333, 0.5, 0.167], ["Ga", 0.0, 0.8333, 0.167], ["Ga", 1.0, 0.3333, 0.167], ["N", 0.0, 0.5, 0.1807], ["N", 0.1667, 0.8333, 0.1807], ["N", 0.0, 0.0, 0.1807], ["N", 0.1667, 0.3333, 0.1807], ["N", 0.3333, 0.6667, 0.1807], ["N", 0.3333, 0.1667, 0.1807], ["N", 0.5, 0.5, 0.1807], ["N", 0.6667, 0.8333, 0.1807], ["N", 0.5, 0.0, 0.1807], ["N", 0.6667, 0.3333, 0.1807], ["N", 0.8333, 0.6667, 0.1807], ["N", 0.8333, 0.1667, 0.1807], ["Ga", 0.0, 0.5, 0.2226], ["Ga", 0.1667, 0.8333, 0.2226], ["Ga", 0.0, 0.0, 0.2226], ["Ga", 0.1667, 0.3333, 0.2226], ["Ga", 0.3333, 0.6667, 0.2226], ["Ga", 0.3333, 0.1667, 0.2226], ["Ga", 0.5, 0.5, 0.2226], ["Ga", 0.6667, 0.8333, 0.2226], ["Ga", 0.5, 0.0, 0.2226], ["Ga", 0.6667, 0.3333, 0.2226], ["Ga", 0.8333, 0.6667, 0.2226], ["Ga", 0.8333, 0.1667, 0.2226], ["N", 0.1667, 0.6667, 0.2363], ["N", 0.3333, 1.0, 0.2363], ["N", 0.1667, 0.1667, 0.2363], ["N", 0.3333, 0.5, 0.2363], ["N", 0.5, 0.8333, 0.2363], ["N", 0.5, 0.3333, 0.2363], ["N", 0.6667, 0.6667, 0.2363], ["N", 0.8333, 1.0, 0.2363], ["N", 0.6667, 0.1667, 0.2363], ["N", 0.8333, 0.5, 0.2363], ["N", 0.0, 0.8333, 0.2363], ["N", 1.0, 0.3333, 0.2363], ["H", 0.3333, 1.0, 0.2582], ["H", 0.1667, 0.1667, 0.2582], ["H", 0.3333, 0.5, 0.2582], ["H", 0.5, 0.8333, 0.2582], ["H", 0.6667, 0.6667, 0.2582], ["H", 0.6667, 0.1667, 0.2582], ["H", 0.8333, 0.5, 0.2582], ["H", 0.0, 0.8333, 0.2582], ["H", 1.0, 0.3333, 0.2582], ["O", 0.1634, 0.7993, 0.6389], ["O", 0.6536, 0.2121, 0.7995], ["O", 0.1046, 0.5554, 0.8749], ["O", 0.6792, 0.966, 0.7003], ["O", 0.9716, 0.4671, 0.9597], ["O", 0.6241, 0.4674, 0.6961], ["Nd", 0.222, 0.5133, 0.6751], ["O", 0.4752, 0.9026, 0.9149], ["O", 0.6871, 0.3179, 0.9633], ["O", 0.9018, 0.8069, 0.9101], ["Nd", 0.7989, 0.1025, 0.8725], ["O", 0.1248, 0.102, 0.7632], ["Ti", 0.304, 0.2293, 0.7735], ["O", 0.9007, 0.7635, 0.7667], ["O", 0.8558, 0.9033, 0.8507], ["Ti", 0.7398, 0.5589, 0.7233], ["Nd", 0.4864, 0.2523, 0.6688], ["O", 0.3117, 0.379, 0.7052], ["Nd", 0.1185, 0.6551, 0.8302], ["Ti", 0.8203, 0.3377, 0.94], ["Ti", 0.3499, 0.9878, 0.9422], ["O", 0.6184, 0.6242, 0.8595], ["O", 0.545, 0.0911, 0.8648], ["O", 0.9393, 0.2325, 0.7203], ["O", 0.7838, 0.4355, 0.7457], ["O", 0.5053, 0.6989, 0.756], ["O", 0.1539, 0.3358, 0.6424], ["O", 0.6997, 0.3581, 0.6389], ["O", 0.8771, 0.664, 0.6414], ["Ti", 0.3028, 0.8914, 0.7203], ["O", 0.7501, 0.3521, 0.8568], ["O", 0.2361, 0.8396, 0.964], ["O", 0.2909, 0.1562, 0.6414], ["O", 0.8076, 0.7006, 0.9627], ["O", 0.6333, 0.5537, 0.7551], ["O", 0.7845, 0.9936, 0.7566], ["Ti", 0.8227, 0.8426, 0.9423], ["O", 0.9174, 0.6491, 0.7065], ["Nd", 0.3924, 0.4029, 0.8446], ["Ti", 0.9711, 0.1092, 0.7478], ["O", 0.1374, 0.2812, 0.9598], ["O", 0.7549, 0.7531, 0.7147], ["O", 0.6608, 0.8498, 0.96], ["Nd", 0.405, 0.0346, 0.8161], ["O", 0.549, 0.9346, 0.7941], ["Ti", 0.8283, 0.3372, 0.6584], ["O", 0.3507, 0.2144, 0.8102], ["O", 0.0046, 0.2766, 0.8567], ["O", 0.1305, 0.8865, 0.7334], ["Ti", 0.7441, 0.6276, 0.7871], ["Ti", 0.7231, 0.081, 0.7862], ["O", 0.9797, 0.2945, 0.9132], ["Nd", 0.0872, 0.1201, 0.6668], ["Ti", 0.6009, 0.2578, 0.892], ["Ti", 0.6016, 0.7986, 0.7242], ["O", 0.1363, 0.9018, 0.8098], ["O", 0.7989, 0.9885, 0.9175], ["Nd", 0.3526, 0.3022, 0.9263], ["O", 0.8063, 0.1066, 0.8193], ["Nd", 0.0125, 0.4537, 0.754], ["O", 0.9813, 0.0207, 0.7148], ["O", 0.317, 0.851, 0.8503], ["Ti", 0.4561, 0.9082, 0.8757], ["Ti", 0.0354, 0.7082, 0.6651], ["O", 0.3011, 0.6796, 0.7981], ["Ti", 0.7824, 0.3979, 0.8206], ["Ti", 0.049, 0.9697, 0.836], ["Ti", 0.6764, 0.7841, 0.8414], ["Ti", 0.4092, 0.791, 0.7718], ["Ti", 0.6287, 0.3012, 0.7656], ["O", 0.2062, 0.4049, 0.8203], ["O", 0.9493, 0.4111, 0.8095], ["O", 0.5091, 0.4804, 0.6423], ["O", 0.4877, 0.6644, 0.6998], ["O", 0.3334, 0.3988, 0.7668], ["O", 0.8525, 0.5944, 0.8232], ["O", 0.3073, 0.8973, 0.7677], ["O", 0.2782, 0.4141, 0.8862], ["O", 0.7612, 0.417, 0.9103], ["O", 0.3963, 0.0376, 0.698], ["Nd", 0.6815, 0.6779, 0.6623], ["O", 0.3153, 0.1154, 0.962], ["O", 0.7213, 0.2481, 0.6907], ["O", 0.0903, 0.1056, 0.9133], ["O", 0.0508, 0.113, 0.8172], ["O", 0.2227, 0.9264, 0.9108], ["O", 0.4602, 0.4567, 0.9597], ["O", 0.216, 0.7507, 0.6934], ["O", 0.9947, 0.5055, 0.6633], ["O", 0.8512, 0.2105, 0.6401], ["O", 0.8244, 0.1589, 0.9603], ["O", 0.4502, 0.8569, 0.7295], ["Ti", 0.1079, 0.4036, 0.8847], ["O", 0.6852, 0.1672, 0.7504], ["Ti", 0.6487, 0.0023, 0.9374], ["O", 0.0393, 0.8757, 0.6795], ["Ti", 0.9948, 0.1588, 0.937], ["O", 0.6298, 0.8314, 0.6408], ["O", 0.7009, 0.1605, 0.9134], ["O", 0.5037, 0.0599, 0.6384], ["O", 0.6702, 0.7199, 0.8046], ["O", 0.449, 0.2183, 0.7548], ["Ti", 0.749, 0.1391, 0.7158], ["Nd", 0.8128, 0.6043, 0.8782], ["Nd", 0.4695, 0.8831, 0.6656], ["O", 0.6474, 0.4237, 0.7969], ["O", 0.5161, 0.3545, 0.88], ["O", 0.961, 0.9907, 0.9621], ["O", 0.9428, 0.9709, 0.6374], ["O", 0.0638, 0.6583, 0.7775], ["O", 0.4653, 0.1639, 0.9175], ["Ti", 0.0329, 0.2718, 0.816], ["O", 0.1722, 0.0701, 0.8629], ["O", 0.228, 0.5382, 0.7322], ["Ti", 0.0973, 0.8283, 0.7723], ["O", 0.5833, 0.8659, 0.8595], ["Ti", 0.9646, 0.8434, 0.7142], ["Ti", 0.3703, 0.5034, 0.7332], ["Ti", 0.0854, 0.9363, 0.8945], ["O", 0.0271, 0.8056, 0.8636], ["O", 0.5218, 0.0157, 0.9634], ["O", 0.3314, 0.6692, 0.6408], ["O", 0.9809, 0.2458, 0.775]]}, "structure_after_r2scan": {"lattice_angstrom": [[9.567, 5.524, 0.0], [-9.567, 5.524, 0.0], [0.0, 0.0, 46.668]], "sites_fractional": [["Ga", 0.0011, 0.5013, 0.5949], ["Ga", 0.167, 0.8347, 0.5995], ["Ga", 0.9914, 0.9988, 0.6007], ["Ga", 0.1659, 0.3347, 0.6028], ["Ga", 0.3358, 0.6687, 0.6024], ["Ga", 0.3243, 0.1635, 0.602], ["Ga", 0.4983, 0.4948, 0.6036], ["Ga", 0.6626, 0.8384, 0.6037], ["Ga", 0.4995, 0.0101, 0.6015], ["Ga", 0.6647, 0.3341, 0.5994], ["Ga", 0.8406, 0.6716, 0.6018], ["Ga", 0.8322, 0.1676, 0.6007], ["N", 0.1685, 0.6665, 0.5867], ["N", 0.3304, 0.0019, 0.587], ["N", 0.1614, 0.1679, 0.5874], ["N", 0.3349, 0.501, 0.5887], ["N", 0.497, 0.8386, 0.5882], ["N", 0.4959, 0.3293, 0.5876], ["N", 0.6683, 0.6687, 0.59], ["N", 0.8248, 0.0004, 0.5868], ["N", 0.6683, 0.1708, 0.5866], ["N", 0.8339, 0.5024, 0.587], ["N", 0.001, 0.8357, 0.5868], ["N", 0.0004, 0.3343, 0.5869], ["Ga", 0.1688, 0.6679, 0.5448], ["Ga", 0.3336, 0.0011, 0.5456], ["Ga", 0.1662, 0.1669, 0.546], ["Ga", 0.3338, 0.5, 0.5466], ["Ga", 0.5002, 0.8345, 0.5464], ["Ga", 0.4984, 0.3327, 0.5459], ["Ga", 0.6665, 0.6673, 0.5471], ["Ga", 0.8315, 0.9994, 0.5456], ["Ga", 0.6668, 0.1665, 0.5454], ["Ga", 0.8323, 0.5007, 0.5448], ["Ga", 1.0, 0.8339, 0.5454], ["Ga", 0.0005, 0.3318, 0.545], ["N", 0.0, 0.5, 0.5318], ["N", 0.1667, 0.8333, 0.5318], ["N", 0.0, 0.0, 0.5318], ["N", 0.1667, 0.3333, 0.5318], ["N", 0.3333, 0.6667, 0.5318], ["N", 0.3333, 0.1667, 0.5318], ["N", 0.5, 0.5, 0.5318], ["N", 0.6667, 0.8333, 0.5318], ["N", 0.5, 0.0, 0.5318], ["N", 0.6667, 0.3333, 0.5318], ["N", 0.8333, 0.6667, 0.5318], ["N", 0.8333, 0.1667, 0.5318], ["Ga", 0.0, 0.5, 0.4899], ["Ga", 0.1667, 0.8333, 0.4899], ["Ga", 0.0, 0.0, 0.4899], ["Ga", 0.1667, 0.3333, 0.4899], ["Ga", 0.3333, 0.6667, 0.4899], ["Ga", 0.3333, 0.1667, 0.4899], ["Ga", 0.5, 0.5, 0.4899], ["Ga", 0.6667, 0.8333, 0.4899], ["Ga", 0.5, 0.0, 0.4899], ["Ga", 0.6667, 0.3333, 0.4899], ["Ga", 0.8333, 0.6667, 0.4899], ["Ga", 0.8333, 0.1667, 0.4899], ["N", 0.1667, 0.6667, 0.4762], ["N", 0.3333, 1.0, 0.4762], ["N", 0.1667, 0.1667, 0.4762], ["N", 0.3333, 0.5, 0.4762], ["N", 0.5, 0.8333, 0.4762], ["N", 0.5, 0.3333, 0.4762], ["N", 0.6667, 0.6667, 0.4762], ["N", 0.8333, 1.0, 0.4762], ["N", 0.6667, 0.1667, 0.4762], ["N", 0.8333, 0.5, 0.4762], ["N", 0.0, 0.8333, 0.4762], ["N", 1.0, 0.3333, 0.4762], ["Ga", 0.1667, 0.6667, 0.4343], ["Ga", 0.3333, 1.0, 0.4343], ["Ga", 0.1667, 0.1667, 0.4343], ["Ga", 0.3333, 0.5, 0.4343], ["Ga", 0.5, 0.8333, 0.4343], ["Ga", 0.5, 0.3333, 0.4343], ["Ga", 0.6667, 0.6667, 0.4343], ["Ga", 0.8333, 1.0, 0.4343], ["Ga", 0.6667, 0.1667, 0.4343], ["Ga", 0.8333, 0.5, 0.4343], ["Ga", 0.0, 0.8333, 0.4343], ["Ga", 1.0, 0.3333, 0.4343], ["N", 0.0, 0.5, 0.4205], ["N", 0.1667, 0.8333, 0.4205], ["N", 0.0, 0.0, 0.4205], ["N", 0.1667, 0.3333, 0.4205], ["N", 0.3333, 0.6667, 0.4205], ["N", 0.3333, 0.1667, 0.4205], ["N", 0.5, 0.5, 0.4205], ["N", 0.6667, 0.8333, 0.4205], ["N", 0.5, 0.0, 0.4205], ["N", 0.6667, 0.3333, 0.4205], ["N", 0.8333, 0.6667, 0.4205], ["N", 0.8333, 0.1667, 0.4205], ["Ga", 0.0, 0.5, 0.3786], ["Ga", 0.1667, 0.8333, 0.3786], ["Ga", 0.0, 0.0, 0.3786], ["Ga", 0.1667, 0.3333, 0.3786], ["Ga", 0.3333, 0.6667, 0.3786], ["Ga", 0.3333, 0.1667, 0.3786], ["Ga", 0.5, 0.5, 0.3786], ["Ga", 0.6667, 0.8333, 0.3786], ["Ga", 0.5, 0.0, 0.3786], ["Ga", 0.6667, 0.3333, 0.3786], ["Ga", 0.8333, 0.6667, 0.3786], ["Ga", 0.8333, 0.1667, 0.3786], ["N", 0.1667, 0.6667, 0.3649], ["N", 0.3333, 1.0, 0.3649], ["N", 0.1667, 0.1667, 0.3649], ["N", 0.3333, 0.5, 0.3649], ["N", 0.5, 0.8333, 0.3649], ["N", 0.5, 0.3333, 0.3649], ["N", 0.6667, 0.6667, 0.3649], ["N", 0.8333, 1.0, 0.3649], ["N", 0.6667, 0.1667, 0.3649], ["N", 0.8333, 0.5, 0.3649], ["N", 0.0, 0.8333, 0.3649], ["N", 1.0, 0.3333, 0.3649], ["H", 0.3333, 1.0, 0.343], ["H", 0.1667, 0.1667, 0.343], ["H", 0.3333, 0.5, 0.343], ["H", 0.5, 0.8333, 0.343], ["H", 0.6667, 0.6667, 0.343], ["H", 0.6667, 0.1667, 0.343], ["H", 0.8333, 0.5, 0.343], ["H", 0.0, 0.8333, 0.343], ["H", 1.0, 0.3333, 0.343], ["Ga", 0.9969, 0.496, 0.9982], ["Ga", 0.1761, 0.8368, 0.9989], ["Ga", 0.0009, 0.9999, 0.0016], ["Ga", 0.1656, 0.3289, 0.9985], ["Ga", 0.3322, 0.6647, 0.0061], ["Ga", 0.3357, 0.1627, 0.9997], ["Ga", 0.5008, 0.4969, 0.997], ["Ga", 0.6663, 0.8325, 0.9992], ["Ga", 0.5051, 0.0047, 0.0017], ["Ga", 0.6691, 0.3329, 0.0006], ["Ga", 0.8317, 0.6683, 0.9997], ["Ga", 0.8342, 0.1661, 0.9996], ["N", 0.1639, 0.6637, 0.013], ["N", 0.3378, 0.0002, 0.0151], ["N", 0.1696, 0.1658, 0.0136], ["N", 0.3317, 0.4967, 0.0127], ["N", 0.5, 0.8326, 0.0135], ["N", 0.5011, 0.3317, 0.0132], ["N", 0.6624, 0.6652, 0.0134], ["N", 0.8321, 0.9987, 0.0142], ["N", 0.6718, 0.1682, 0.015], ["N", 0.8355, 0.504, 0.0133], ["N", 0.0059, 0.8336, 0.0127], ["N", 0.0019, 0.3323, 0.0132], ["Ga", 0.1642, 0.6661, 0.0557], ["Ga", 0.3337, 0.0005, 0.056], ["Ga", 0.1676, 0.1668, 0.0554], ["Ga", 0.3333, 0.4975, 0.0555], ["Ga", 0.5018, 0.8348, 0.0562], ["Ga", 0.5002, 0.3331, 0.055], ["Ga", 0.6656, 0.666, 0.055], ["Ga", 0.8329, 0.0003, 0.0556], ["Ga", 0.6681, 0.1676, 0.056], ["Ga", 0.8336, 0.5007, 0.0551], ["Ga", 0.0008, 0.8331, 0.0551], ["Ga", 0.0002, 0.3331, 0.055], ["N", 0.0, 0.5, 0.0694], ["N", 0.1667, 0.8333, 0.0694], ["N", 0.0, 0.0, 0.0694], ["N", 0.1667, 0.3333, 0.0694], ["N", 0.3333, 0.6667, 0.0694], ["N", 0.3333, 0.1667, 0.0694], ["N", 0.5, 0.5, 0.0694], ["N", 0.6667, 0.8333, 0.0694], ["N", 0.5, 0.0, 0.0694], ["N", 0.6667, 0.3333, 0.0694], ["N", 0.8333, 0.6667, 0.0694], ["N", 0.8333, 0.1667, 0.0694], ["Ga", 0.0, 0.5, 0.1113], ["Ga", 0.1667, 0.8333, 0.1113], ["Ga", 0.0, 0.0, 0.1113], ["Ga", 0.1667, 0.3333, 0.1113], ["Ga", 0.3333, 0.6667, 0.1113], ["Ga", 0.3333, 0.1667, 0.1113], ["Ga", 0.5, 0.5, 0.1113], ["Ga", 0.6667, 0.8333, 0.1113], ["Ga", 0.5, 0.0, 0.1113], ["Ga", 0.6667, 0.3333, 0.1113], ["Ga", 0.8333, 0.6667, 0.1113], ["Ga", 0.8333, 0.1667, 0.1113], ["N", 0.1667, 0.6667, 0.125], ["N", 0.3333, 1.0, 0.125], ["N", 0.1667, 0.1667, 0.125], ["N", 0.3333, 0.5, 0.125], ["N", 0.5, 0.8333, 0.125], ["N", 0.5, 0.3333, 0.125], ["N", 0.6667, 0.6667, 0.125], ["N", 0.8333, 1.0, 0.125], ["N", 0.6667, 0.1667, 0.125], ["N", 0.8333, 0.5, 0.125], ["N", 0.0, 0.8333, 0.125], ["N", 1.0, 0.3333, 0.125], ["Ga", 0.1667, 0.6667, 0.167], ["Ga", 0.3333, 1.0, 0.167], ["Ga", 0.1667, 0.1667, 0.167], ["Ga", 0.3333, 0.5, 0.167], ["Ga", 0.5, 0.8333, 0.167], ["Ga", 0.5, 0.3333, 0.167], ["Ga", 0.6667, 0.6667, 0.167], ["Ga", 0.8333, 1.0, 0.167], ["Ga", 0.6667, 0.1667, 0.167], ["Ga", 0.8333, 0.5, 0.167], ["Ga", 0.0, 0.8333, 0.167], ["Ga", 1.0, 0.3333, 0.167], ["N", 0.0, 0.5, 0.1807], ["N", 0.1667, 0.8333, 0.1807], ["N", 0.0, 0.0, 0.1807], ["N", 0.1667, 0.3333, 0.1807], ["N", 0.3333, 0.6667, 0.1807], ["N", 0.3333, 0.1667, 0.1807], ["N", 0.5, 0.5, 0.1807], ["N", 0.6667, 0.8333, 0.1807], ["N", 0.5, 0.0, 0.1807], ["N", 0.6667, 0.3333, 0.1807], ["N", 0.8333, 0.6667, 0.1807], ["N", 0.8333, 0.1667, 0.1807], ["Ga", 0.0, 0.5, 0.2226], ["Ga", 0.1667, 0.8333, 0.2226], ["Ga", 0.0, 0.0, 0.2226], ["Ga", 0.1667, 0.3333, 0.2226], ["Ga", 0.3333, 0.6667, 0.2226], ["Ga", 0.3333, 0.1667, 0.2226], ["Ga", 0.5, 0.5, 0.2226], ["Ga", 0.6667, 0.8333, 0.2226], ["Ga", 0.5, 0.0, 0.2226], ["Ga", 0.6667, 0.3333, 0.2226], ["Ga", 0.8333, 0.6667, 0.2226], ["Ga", 0.8333, 0.1667, 0.2226], ["N", 0.1667, 0.6667, 0.2363], ["N", 0.3333, 1.0, 0.2363], ["N", 0.1667, 0.1667, 0.2363], ["N", 0.3333, 0.5, 0.2363], ["N", 0.5, 0.8333, 0.2363], ["N", 0.5, 0.3333, 0.2363], ["N", 0.6667, 0.6667, 0.2363], ["N", 0.8333, 1.0, 0.2363], ["N", 0.6667, 0.1667, 0.2363], ["N", 0.8333, 0.5, 0.2363], ["N", 0.0, 0.8333, 0.2363], ["N", 1.0, 0.3333, 0.2363], ["H", 0.3333, 1.0, 0.2582], ["H", 0.1667, 0.1667, 0.2582], ["H", 0.3333, 0.5, 0.2582], ["H", 0.5, 0.8333, 0.2582], ["H", 0.6667, 0.6667, 0.2582], ["H", 0.6667, 0.1667, 0.2582], ["H", 0.8333, 0.5, 0.2582], ["H", 0.0, 0.8333, 0.2582], ["H", 1.0, 0.3333, 0.2582], ["O", 0.1596, 0.798, 0.6379], ["O", 0.6761, 0.2187, 0.8023], ["O", 0.1556, 0.5618, 0.871], ["O", 0.6641, 0.9688, 0.7038], ["O", 0.9836, 0.4729, 0.9593], ["O", 0.6027, 0.4608, 0.7006], ["Nd", 0.1973, 0.5102, 0.673], ["O", 0.484, 0.9153, 0.9146], ["O", 0.6976, 0.3267, 0.9624], ["O", 0.9258, 0.8257, 0.9113], ["Nd", 0.8316, 0.121, 0.8715], ["O", 0.161, 0.1511, 0.7612], ["Ti", 0.3183, 0.2746, 0.7804], ["O", 0.914, 0.8099, 0.7851], ["O", 0.8623, 0.9027, 0.8504], ["Ti", 0.7483, 0.5483, 0.7235], ["Nd", 0.485, 0.252, 0.67], ["O", 0.3059, 0.3354, 0.6947], ["Nd", 0.1224, 0.6706, 0.832], ["Ti", 0.8322, 0.3429, 0.94], ["Ti", 0.3678, 0.9994, 0.9405], ["O", 0.6338, 0.6598, 0.8729], ["O", 0.5223, 0.1014, 0.8629], ["O", 0.9419, 0.2409, 0.7196], ["O", 0.7941, 0.4293, 0.7425], ["O", 0.5503, 0.7502, 0.7594], ["O", 0.1475, 0.336, 0.6418], ["O", 0.6881, 0.353, 0.6392], ["O", 0.8695, 0.6698, 0.6414], ["Ti", 0.2818, 0.881, 0.7202], ["O", 0.7804, 0.2973, 0.8589], ["O", 0.2444, 0.856, 0.9622], ["O", 0.2987, 0.1577, 0.641], ["O", 0.8161, 0.7068, 0.9621], ["O", 0.6876, 0.5991, 0.7564], ["O", 0.8112, 0.0137, 0.7579], ["Ti", 0.8333, 0.8524, 0.9424], ["O", 0.9028, 0.6527, 0.7013], ["Nd", 0.4405, 0.4361, 0.8444], ["Ti", 0.9902, 0.1337, 0.7463], ["O", 0.1518, 0.2912, 0.9593], ["O", 0.7617, 0.7721, 0.7125], ["O", 0.6705, 0.8584, 0.9595], ["Nd", 0.42, 0.0556, 0.8141], ["O", 0.546, 0.9401, 0.7945], ["Ti", 0.8186, 0.333, 0.6582], ["O", 0.3925, 0.2493, 0.8164], ["O", 0.052, 0.2815, 0.8535], ["O", 0.1018, 0.8667, 0.7352], ["Ti", 0.7534, 0.6411, 0.7912], ["Ti", 0.7264, 0.076, 0.7871], ["O", 0.0007, 0.2966, 0.9101], ["Nd", 0.1092, 0.1332, 0.6667], ["Ti", 0.6252, 0.2687, 0.8898], ["Ti", 0.6092, 0.7978, 0.7241], ["O", 0.1667, 0.9123, 0.8124], ["O", 0.815, 0.9983, 0.9172], ["Nd", 0.3629, 0.3096, 0.9275], ["O", 0.8288, 0.1112, 0.8186], ["Nd", 0.0648, 0.4863, 0.7587], ["O", 0.0003, 0.0386, 0.7137], ["O", 0.3403, 0.8492, 0.846], ["Ti", 0.4632, 0.9267, 0.8742], ["Ti", 0.0316, 0.7118, 0.6641], ["O", 0.2708, 0.65, 0.7855], ["Ti", 0.817, 0.3909, 0.8257], ["Ti", 0.051, 0.9594, 0.8354], ["Ti", 0.6787, 0.7893, 0.8469], ["Ti", 0.4087, 0.7978, 0.7688], ["Ti", 0.6515, 0.3064, 0.7692], ["O", 0.2446, 0.3662, 0.8073], ["O", 0.9861, 0.4246, 0.8125], ["O", 0.5122, 0.4735, 0.642], ["O", 0.4893, 0.6491, 0.7003], ["O", 0.3991, 0.423, 0.757], ["O", 0.8773, 0.5702, 0.8396], ["O", 0.3008, 0.8981, 0.7663], ["O", 0.3097, 0.4136, 0.8855], ["O", 0.7884, 0.4257, 0.9091], ["O", 0.3852, 0.0278, 0.6989], ["Nd", 0.6732, 0.6659, 0.6637], ["O", 0.3335, 0.1302, 0.9608], ["O", 0.7123, 0.2472, 0.6908], ["O", 0.1146, 0.1169, 0.9146], ["O", 0.0541, 0.0939, 0.8128], ["O", 0.2536, 0.9438, 0.907], ["O", 0.4733, 0.4709, 0.9594], ["O", 0.193, 0.7377, 0.693], ["O", 0.9869, 0.5045, 0.6594], ["O", 0.8426, 0.21, 0.6396], ["O", 0.8369, 0.1689, 0.9593], ["O", 0.413, 0.822, 0.728], ["Ti", 0.1405, 0.4053, 0.8827], ["O", 0.6813, 0.1588, 0.7521], ["Ti", 0.658, 0.0077, 0.9355], ["O", 0.0543, 0.8891, 0.6782], ["Ti", 0.0104, 0.1668, 0.9362], ["O", 0.6285, 0.8248, 0.6425], ["O", 0.7134, 0.1645, 0.9117], ["O", 0.5037, 0.0498, 0.6397], ["O", 0.6304, 0.6614, 0.8159], ["O", 0.469, 0.2258, 0.7665], ["Ti", 0.7514, 0.1492, 0.7172], ["Nd", 0.8194, 0.6179, 0.8835], ["Nd", 0.4679, 0.8776, 0.6676], ["O", 0.7179, 0.4553, 0.7977], ["O", 0.5837, 0.392, 0.8726], ["O", 0.971, 0.9995, 0.9623], ["O", 0.9514, 0.9893, 0.6377], ["O", 0.0362, 0.6604, 0.7807], ["O", 0.4851, 0.1929, 0.9155], ["Ti", 0.0549, 0.2585, 0.8131], ["O", 0.1622, 0.0724, 0.8625], ["O", 0.2246, 0.4943, 0.7243], ["Ti", 0.0946, 0.8366, 0.7754], ["O", 0.6104, 0.9029, 0.861], ["Ti", 0.964, 0.8568, 0.7107], ["Ti", 0.3744, 0.4688, 0.7206], ["Ti", 0.1049, 0.9474, 0.894], ["O", 0.0421, 0.8101, 0.8642], ["O", 0.5339, 0.0249, 0.9626], ["O", 0.3312, 0.6723, 0.6417], ["O", 0.0006, 0.2674, 0.7742]]}, "definitions": "The barrier for holes is the channel's valence edge less the insulator's, and that for electrons is the insulator's conduction edge less the channel's. By our own rule, the glass's valence edge passes over one filled level for every 20 anions, which in oxides usually puts it 0.2 to 0.7 eV under the highest, and with nitrogen can put it further. Its conduction edge passes over up to as many empty levels that are spread over fewer than ten atoms.", "run_times": ["r²SCAN and HSE06 on the channel's crystal in our DFT code (4 atoms): 11 s on 16 vCPUs (Intel Xeon).", "melt, quench and vibrations of the glass with PET-MAD, 6 runs (97 atoms): 1,453 to 2,332 s each on 4 vCPUs (AMD EPYC).", "r²SCAN relaxation of the glass in our DFT code, 6 runs (97 atoms): 340 to 1,098 s each on 16 vCPUs (Intel Xeon).", "levels of the glass in our DFT code, once with HSE06 and twice with dielectric-dependent PBE0, 6 runs (97 atoms): 421 to 901 s each on 16 vCPUs (Intel Xeon).", "melt and quench of the insulator on the channel with PET-MAD, 10 runs (291 atoms): 588 to 1,974 s each on 16 vCPUs (AMD EPYC, Intel Xeon).", "r²SCAN relaxation of the stack in our DFT code, 10 runs (381 atoms): 608 to 1,703 s each on 16 vCPUs (Intel Xeon)."]}